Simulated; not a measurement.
{"formula": "Bi3(TeO6)(BO3)", "space_group": "P6_3", "property": "relaxed structure and ground state", "method": {"name": "vdW-DF2", "program": "VASP 6.6.1", "in_general": "The crystal is relaxed with density functional theory in VASP, a plane-wave PAW code, using vdW-DF2, a nonlocal van der Waals functional, with spin. DFT starts from a learned potential's guess (PET-MAD or PET-OMat) where that lies near the starting structure, and from the starting structure too where the guess goes far. A few collinear magnetic orders are tried wherever a moment survives, and the relaxation keeps the starting symmetry unless such an order lowers it. All this is at 0 K, for perfectly ordered crystals, without zero-point energy, spin–orbit coupling or a Hubbard U. VASP gives the energies, forces and stresses, and our own optimiser moves the atoms and the cell, with the stress corrected for the finite cutoff.", "caveats": ["Spin–orbit coupling, which is left out, may narrow this gap. In our tests on 266 insulators with bismuth, pooled over methods from PBE and r²SCAN to hybrids and G₀W₀, it took 0.45 eV off the gap in the median, and up to 1.7."]}, "values": {"volume_Å3_per_atom": 15.18, "density_g_per_cm3": 7.11, "formation_energy_eV_per_atom": -1.598, "band_gap_eV": 2.34, "least_direct_gap_eV": 2.47, "magnetic_order": "none"}, "structure": {"cell": {"a": 9.106, "c": 5.917}, "sites": [["Bi", "6c", 0.0506, 0.3475, 0], ["B", "2a", 0, 0, 0.195], ["Te", "2b", "1/3", "2/3", 0.5258], ["O", "6c", 0.0826, 0.1761, 0.6903], ["O", "6c", 0.1268, 0.586, 0.7208], ["O", "6c", 0.2139, 0.7528, 0.3338]], "relaxed_in": "vdW-DF2", "starting_structure": "a measured one from the Crystallography Open Database", "before_relaxation": {"space_group": "P6_3", "cell": {"a": 8.751, "c": 5.898}, "sites": [["Bi", "6c", 0.0479, 0.3462, 0], ["B", "2a", 0, 0, 0.1819], ["Te", "2b", "1/3", "2/3", 0.5256], ["O", "6c", 0.0804, 0.1813, 0.6736], ["O", "6c", 0.126, 0.5853, 0.7111], ["O", "6c", 0.2135, 0.7536, 0.339]]}}, "measured": ["Measured at an unlisted temperature: a = 8.751 Å and c = 5.898 Å (Xia et al., Journal of the American Chemical Society, 2016; COD 4125285). The relaxed volume is 8.6% larger. In the measured cell, the relaxed fractional coordinates put every atom within 0.09 Å of its measured place."], "notes_on_the_results": {"notes": ["Relaxed Bi₃(TeO₆)(BO₃): space group P6_3, 28 atoms in the primitive cell, 15.18 Å³ per atom, 7.11 g/cm³", "Neighbours: Bi has 6 O at 2.32 to 2.53 Å. B has 3 O at 1.39 Å. Te has 6 O (3 at 1.99 and 3 at 2.01 Å) [TeO₆ octahedron, angles 83 to 97°]. O1 has 1 B at 1.39 Å and 2 Bi at 2.38 and 2.52 Å. O2 has 1 Te at 2.01 Å and 2 Bi at 2.38 and 2.53 Å. O3 has 1 Te at 1.99 Å and 2 Bi at 2.32 and 2.52 Å.", "Formation energy: −1.598 eV per atom, from rhombohedral Bi (space group R-3m), α-rhombohedral B (space group R-3m), trigonal Te (space group P3_121) and O₂ molecules.", "Magnetism: no moments survive from a start with parallel spins.", "Band gap (vdW-DF2): 2.34 eV, indirect, from a point near k = (0, 0, 0.16) to a point near k = (0, 0, 0.38). At their nearest, the two edges' k-points lie 0.23 Å⁻¹ apart. The least direct gap is 2.47 eV, at a point near k = (0, 0, 0.29). Spin–orbit coupling, which is left out, may narrow this gap. In our tests on 266 insulators with bismuth, pooled over methods from PBE and r²SCAN to hybrids and G₀W₀, it took 0.45 eV off the gap in the median, and up to 1.7. Here k is in the reciprocal axes of the conventional cell."]}, "run_times": {"this_calculation": ["VASP, vdW-DF2 single point, 2 runs (28 atoms): 86 s (12 k-points, spin-polarised, light settings) and 2.1 min (80 k-points) on 32 vCPUs.", "The learned potential PET-OMat, finite-difference Hessian to precondition DFT's relaxation (28 atoms): 16 s on 4 vCPUs (AMD EPYC).", "VASP, vdW-DF2 relaxation (28 atoms, 12 k-points, 7 steps): 6.1 min on 32 vCPUs (Intel Xeon).", "VASP, vdW-DF2 single point with band energies (28 atoms, 36 k-points, bands at 92 k-points): 9.3 min on 32 vCPUs (AMD EPYC).", "Together these used 10 vCPU-hours."]}}